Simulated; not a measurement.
{"formula": "PrTeCl", "space_group": "P4/nmm", "property": "Seebeck coefficient against doping and temperature", "of": {"carriers": "electrons"}, "method": {"name": "Boltzmann equation at a constant relaxation time, on HSE06's bands without spin–orbit coupling, as our own script fitted them to its levels and r²SCAN's", "program": "Our DFT code and BoltzTraP2 26.3.1", "known_error": "In our tests on 16 doped crystals with gaps under 1 eV in r²SCAN, it missed 66 measured coefficients by 20 μV/K in the median, and nine in ten by under 70. Those tests were with spin–orbit coupling. Our checks add no k-points between the lines that a note describes, so a value can occasionally be off by several times what they show, above all where many bands cross near an edge, as in a supercell."}, "notes": ["Each mass is that of one parabolic band with as many electrons and the same conductivity or Seebeck coefficient. Those are of the electrons alone, and count the undoped crystal's own among them.", "The values without an axis are for grains of all orientations side by side.", "While one sign of carrier conducts, the coefficient depends on how the relaxation time changes with energy, and not on its length. The second set of values has scattering in proportion to the density of states, which in doped crystals missed measurements by more, nearly always falling short, and sometimes had the wrong sign.", "The highest power factor is sought among the dopings of 10¹⁷ to 10²¹ per cm³ that give the coefficient the carriers' own sign, and leave the Fermi level within 0.5 eV of the gap.", "Doping only moves the Fermi level in the static crystal's bands, which is crude at 10²¹ per cm³. Phonon drag and polarons are left out, and whether the crystal can be so doped or so heated isn't calculated.", "The remaining notes are on the crystal's structure and ground state.", "Pr is calculated as trivalent, with its 4f electrons held in the core, so their moment and levels are left out. Its PAW file is pslibrary's, regenerated with an added f projector that was set by agreement with VASP.", "With spin–orbit coupling a gap in r²SCAN+rVV10 is usually too narrow, so it needn't be nearer the real one than the gap without.", "The ground state's values with spin–orbit coupling are our DFT code's without it, plus the changes that VASP finds in r²SCAN, since our DFT code can't add it with our PAW files that hold 4f electrons in the core."], "caution": "Some of these results are doubtful; see the notes after them.", "structure": {"origin_choice": 2, "cell": {"a": 4.484, "c": 8.239}, "sites": [["Pr", "2c", 0.25, 0.25, 0.2397], ["Te", "2c", 0.25, 0.25, 0.6363], ["Cl", "2a", 0.75, 0.25, 0]], "relaxed_in": "r²SCAN+rVV10", "starting_structure": "a calculated one from the Materials Project"}, "values": {"net_doping_per_cm3": [1e+18, 1e+19, 1e+20, 1e+21], "seebeck_coefficient_microvolt_per_K": {"300 K": [-374, -185, -54, null], "600 K": [-462, -268, -102, null], "900 K": [-501, -319, -140, null]}, "seebeck_coefficient_with_scattering_by_density_of_states_microvolt_per_K": {"300 K": [-331, -148, -34, null], "600 K": [-417, -224, -68, null], "900 K": [-463, -271, -99, null]}, "seebeck_coefficient_by_axis_microvolt_per_K": {"a": {"300 K": [-374, -185, -54, null], "600 K": [-463, -268, -103, null], "900 K": [-501, -320, -142, null]}, "c": {"300 K": [-373, -185, -53, null], "600 K": [-461, -266, -97, null], "900 K": [-503, -312, -128, null]}}, "conductivity_over_relaxation_time_1e18_per_ohm_m_s": {"300 K": [0.078, 0.78, 7.5, null], "600 K": [0.077, 0.76, 7.4, null], "900 K": [0.076, 0.75, 7.2, null]}, "conductivity_over_relaxation_time_by_axis_1e18_per_ohm_m_s": {"a": {"300 K": [0.099, 0.99, 9.5, null], "600 K": [0.097, 0.97, 9.4, null], "900 K": [0.097, 0.95, 9.2, null]}, "c": {"300 K": [0.037, 0.37, 3.5, null], "600 K": [0.036, 0.36, 3.4, null], "900 K": [0.035, 0.34, 3.2, null]}}, "undoped_seebeck_coefficient_microvolt_per_K": {"600 K": -36, "900 K": -65}, "undoped_seebeck_coefficient_with_scattering_by_density_of_states_microvolt_per_K": {"600 K": -648, "900 K": -475}, "undoped_seebeck_coefficient_by_axis_microvolt_per_K": {"a": {"600 K": 28, "900 K": -24}, "c": {"600 K": -569, "900 K": -394}}, "undoped_conductivity_over_relaxation_time_1e18_per_ohm_m_s": {"600 K": 0.00031, "900 K": 0.014}, "undoped_conductivity_over_relaxation_time_by_axis_1e18_per_ohm_m_s": {"a": {"600 K": 0.00041, "900 K": 0.019}, "c": {"600 K": 9.8e-05, "900 K": 0.0048}}, "undoped_carriers_of_each_sign_per_cm3": {"600 K": 2200000000000000.0, "900 K": 1.1e+17}, "fermi_level_above_the_conduction_band_bottom_eV": {"300 K": [-0.05, 0.03, 0.19, null], "600 K": [-0.15, -0.02, 0.18, null], "900 K": [-0.27, -0.09, 0.16, null]}, "conductivity_mass_in_electron_masses": {"300 K": [0.36, 0.36, 0.38, null], "600 K": [0.37, 0.37, 0.38, null], "900 K": [0.38, 0.38, 0.39, null]}, "seebeck_mass_in_electron_masses": {"300 K": [0.39, 0.39, 0.4, null], "600 K": [0.39, 0.39, 0.4, null], "900 K": [0.4, 0.4, 0.4, null]}, "highest_power_factor_over_relaxation_time_1e10_W_per_m_K2_s": {"300 K": 2.9, "600 K": 8.0, "900 K": 14}, "doping_at_that_power_factor_per_cm3": {"300 K": 2e+19, "600 K": 6e+19, "900 K": 1e+20}, "seebeck_coefficient_at_that_power_factor_microvolt_per_K": {"300 K": -131, "600 K": -132, "900 K": -138}, "gap_of_these_bands_eV": 1.01}, "ground_state": {"method": "r²SCAN+rVV10", "program": "our DFT code", "energy_above_hull_meV_per_atom": 0, "magnetic_order_without_4f_moments": "none"}, "notes_on_the_results": {"notes": ["The bands are r²SCAN's, corrected by a fit to HSE06's own levels at 60 k-points. Near the edges the fit misses a point that is left out of it by about 3 meV, on average.", "The bands have a gap of 1.01 eV, against a gap of 0.76 eV in r²SCAN. The 4f electrons of Pr are held in the core. That leaves out their moments, which would scatter the carriers, and their levels, which may lie in the gap and trap them.", "Within 0.3 eV of their bottom, the conduction bands have minima at Γ (one valley).", "These bands leave out spin–orbit coupling, which our DFT code can't give with the PAW files that we made to hold 4f in the core. It would change the coefficient wherever it splits or moves a band's edge. In VASP's r²SCAN, the bands have a gap of 0.45 eV with it, and a gap of 0.75 eV without.", "The sums count the calculated bands' states within 1.2 eV of the band edges, with BoltzTraP2's limit on the Fermi function's argument (fd._FD_XMAX) set to 60. For the second set, our script finds the mean squared velocity at each energy in bins of 0.005 meV, on up to eight randomly shifted k-meshes.", "BoltzTraP2 interpolated the bands from 332 k-points that symmetry leaves distinct, and misses further points near the edges by about 2 meV. The crystal's lattice planes lie up to 8.2 Å apart, so each k-point near a band edge was put on a line of 12 across the zone, at right angles to those planes. As a check, the sums were repeated with lines of half as many, and with a Fourier series that is smoother from one line to the next, each time with other random shifts. That changes the given tables of Seebeck coefficients and conductivities by 4% or less, with a coefficient's size taken as at least 86 μV/K and at most 500.", "The undoped crystal's own electrons and holes change the coefficient by 10 μV/K or more up to 10¹⁸ per cm³ at 900 K, and the second set's often at heavier doping and lower temperature too. Those values hang on the gap, and on giving electrons and holes the same relaxation time.", "The undoped values hang on the gap, and the coefficient above all on the assumption that electrons and holes have the same relaxation time. At 600 K they hold only for a perfect crystal, since a real one's defects can outnumber so few carriers. At 300 K so few carriers cross the gap that they aren't given.", "A null Seebeck coefficient at one doping is where the Fermi level would lie over 0.5 eV beyond the gap, which wasn't calculated.", "The remaining notes are on the crystal's structure and ground state.", "The ground state's band edges weren't searched for again with spin–orbit coupling, so its gap with that may be too wide.", "At its size, the gap in r²SCAN+rVV10 is typically 20 to 40% too narrow, by our tests, and can be under half the real one."]}, "run_times": {"this_property": ["Our DFT code, r²SCAN single point, 2 runs (6 atoms): 7 s (75 k-points) and 7 s (216 k-points) on 4 vCPUs (AMD EPYC).", "Our DFT code, r²SCAN single point with band energies, 9 runs (6 atoms, 128 k-points): from 6 s (bands at 3 k-points) to 12 s (bands at 91 k-points) on 4 vCPUs (AMD EPYC), summing to 75 s.", "Gaussian-process model of a hybrid's correction to the bands, 3 runs: 1 to 2 s each on 4 vCPUs (Intel Xeon), summing to 5 s.", "Our DFT code, HSE06 single point with band energies, 2 runs (6 atoms, 75 k-points, light settings): 2.9 min (bands at 20 k-points) and 3.0 min (bands at 28 k-points) on 16 vCPUs (AMD EPYC).", "Our DFT code, r²SCAN single point with band energies (6 atoms, 128 k-points, bands at 201 k-points): 22 s on 16 vCPUs (Intel Xeon).", "BoltzTraP2, band interpolation and Boltzmann transport, 3 runs (6 atoms, 4 bands): from 15 s to 26 s (both of those: 332 irreducible k-points) on 4 vCPUs (Intel Xeon), summing to 59 s.", "BoltzTraP2, band interpolation and search for valleys (6 atoms, 4 bands, 137 irreducible k-points): 9 s on 4 vCPUs (Intel Xeon).", "Together these used 1.8 vCPU-hours."]}}